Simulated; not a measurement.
{"formula": "BaPdF4", "space_group": "I4/mcm", "property": "Seebeck coefficient against doping and temperature", "of": {"carriers": "holes"}, "method": {"name": "Boltzmann equation at a constant relaxation time, on HSE06's bands with spin–orbit coupling, as our own script fitted them to its levels and r²SCAN's", "program": "The DFT code and BoltzTraP2 26.3.1", "known_error": "In our only tests with gaps over 1 eV in r²SCAN, on three oxides and TiCoSb, whose gaps reach 2.2 eV, it fell short of all 14 measured coefficients, typically by a third."}, "notes": ["BoltzTraP2 interpolated the bands from 75 k-points that symmetry leaves distinct, and misses further points near the edges by about 1 meV.", "Each mass is that of one parabolic band with as many holes and the same conductivity or Seebeck coefficient.", "The values without an axis are for grains of all orientations side by side.", "While one sign of carrier conducts, the coefficient depends on how the relaxation time changes with energy, and not on its length. The second set of values has scattering in proportion to the density of states, which in doped crystals missed measurements by more, nearly always falling short, and sometimes had the wrong sign.", "Doping only moves the Fermi level in the static crystal's bands, which is crude at 10²¹ per cm³. Phonon drag and polarons are left out, and whether the crystal can be so doped or so heated isn't calculated.", "The remaining notes are on the crystal's structure and ground state.", "In our tests on compounds of Rh, Ir, Pd, Pt or Au with oxygen or a halogen, the gap in r²SCAN was typically 30 to 50% narrower than HSE06's, which may itself be too wide."], "caution": "Some of these results are doubtful; see the notes after them.", "structure": {"cell": {"a": 6.181, "c": 10.881}, "sites": [["Ba", "4a", 0, 0, 0.25], ["Pd", "4d", 0, 0.5, 0], ["F", "16l", 0.1611, 0.6611, 0.128]], "relaxed_in": "r²SCAN", "starting_structure": "a calculated one from the Materials Project"}, "values": {"net_doping_per_cm3": [1e+18, 1e+19, 1e+20, 1e+21], "seebeck_coefficient_microvolt_per_K": {"300 K": [812, 614, 416, 218], "600 K": [838, 640, 441, 239], "900 K": [846, 647, 449, 247]}, "seebeck_coefficient_with_scattering_by_density_of_states_microvolt_per_K": {"300 K": [746, 548, 350, 160], "600 K": [812, 613, 414, 215], "900 K": [831, 633, 434, 233]}, "seebeck_coefficient_by_axis_microvolt_per_K": {"a": {"300 K": [817, 618, 420, 222], "600 K": [839, 641, 442, 240], "900 K": [846, 648, 449, 247]}, "c": {"300 K": [792, 594, 396, 199], "600 K": [832, 634, 435, 234], "900 K": [845, 647, 448, 246]}}, "conductivity_over_relaxation_time_1e18_per_ohm_m_s": {"300 K": [0.0015, 0.015, 0.15, 1.3], "600 K": [0.00076, 0.0076, 0.076, 0.71], "900 K": [0.0005, 0.005, 0.05, 0.47]}, "conductivity_over_relaxation_time_by_axis_1e18_per_ohm_m_s": {"a": {"300 K": [0.0019, 0.019, 0.18, 1.7], "600 K": [0.00097, 0.0097, 0.097, 0.91], "900 K": [0.00064, 0.0064, 0.064, 0.61]}, "c": {"300 K": [0.00073, 0.0073, 0.072, 0.64], "600 K": [0.00034, 0.0034, 0.034, 0.32], "900 K": [0.00022, 0.0022, 0.022, 0.21]}}, "fermi_level_below_the_valence_band_top_eV": {"300 K": [-0.19, -0.13, -0.07, -0.01], "600 K": [-0.44, -0.32, -0.2, -0.08], "900 K": [-0.69, -0.52, -0.34, -0.15]}, "conductivity_mass_in_electron_masses": {"300 K": [19, 19, 19, 21], "600 K": [37, 37, 37, 39], "900 K": [56, 56, 56, 59]}, "seebeck_mass_in_electron_masses": {"300 K": [12, 12, 12, 11], "600 K": [7.2, 7.2, 7.2, 6.7], "900 K": [5.1, 5.1, 5.1, 4.7]}, "highest_power_factor_over_relaxation_time_1e10_W_per_m_K2_s": {"300 K": 6.4, "600 K": 4.1, "900 K": 2.9}, "doping_at_that_power_factor_per_cm3": {"300 K": 1e+21, "600 K": 1e+21, "900 K": 1e+21}, "seebeck_coefficient_at_that_power_factor_microvolt_per_K": {"300 K": 218, "600 K": 239, "900 K": 247}, "gap_of_these_bands_eV": 3.75}, "ground_state": {"method": "r²SCAN", "program": "dft", "energy_above_hull_meV_per_atom": 0, "magnetic_order": "none"}, "notes_on_the_results": {"notes": ["The holes are so heavy that they may hop rather than move in bands, which the calculation assumes.", "The bands are r²SCAN's, corrected by a fit to HSE06's own levels at 41 k-points. Near the edges the fit misses a point that is left out of it by about 3 meV, on average.", "The bands have a gap of 3.75 eV, against a gap of 1.84 eV in r²SCAN with spin–orbit coupling.", "Within 0.3 eV of their top, the valence bands have maxima at the zone-boundary point k = (0, 0, 1) (one valley), at the zone-boundary point k = (0.5, 0.5, 0) (2 valleys, 0.01 eV lower), at the zone-boundary point k = (0.5, 0.5, 0.5) (2 valleys, 0.04 eV lower) and at the zone-boundary point k = (0, 0, 1) (one valley, 0.07 eV lower). Here k is in the reciprocal axes of the conventional cell. Valleys with a barrier of under 15 meV between them count as one.", "The highest power factor is sought among the dopings of 10¹⁷ to 10²¹ per cm³ that give the coefficient the carriers' own sign, and leave the Fermi level within 0.5 eV of the gap. At 300, 600 and 900 K it is still rising at one of those limits."]}, "run_times": {"this_property": ["r²SCAN+SOC single point with band energies, 4 runs (12 atoms, 75 k-points): from 8 s (bands at 5 k-points) to 26 s (bands at 76 k-points) on 16 vCPUs (AMD EPYC), summing to 57 s.", "Gaussian-process model of a hybrid's correction to the bands, 3 runs: 1 to 2 s each on 4 vCPUs, summing to 4 s.", "HSE06+SOC single point with band energies, 2 runs (12 atoms, 16 k-points, light settings): 70 s (bands at 16 k-points) and 89 s (bands at 20 k-points) on 16 vCPUs (AMD EPYC).", "BoltzTraP2, band interpolation and Boltzmann transport (12 atoms, 10 bands, 75 irreducible k-points): 5 s on 4 vCPUs (Intel Xeon).", "BoltzTraP2, band interpolation and search for valleys (12 atoms, 10 bands, 75 irreducible k-points): 2 s on 4 vCPUs (Intel Xeon).", "Together these used 58 vCPU-minutes."]}}